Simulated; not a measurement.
{"formula": "Ba8NiPd2", "space_group": "C2/m", "property": "relaxed structure and formation energy", "method": {"name": "r²SCAN+rVV10", "program": "dft", "known_error": "On crystals of molecules or chains in our tests, it missed measured formation enthalpies by 0.07 eV per atom and volumes by 3% on average. Its competing phases and elements may have used any of our builds. Put on one zero, their energies agreed within 0.13 meV per atom in nine of ten, but about one magnetic run in fifty ended in another state."}, "notes": ["A learned potential took the relaxation's first steps, and DFT finished it. No distortion of lower symmetry was looked for, except any that an order of spins or orbitals brings, so the crystal may be unstable against one.", "The hull is built from a list of measured and predicted phases of these elements, in the same method. Most of those were relaxed by a learned potential and then loosely by DFT, which in a few left the potential's cell as it was.", "In our tests the cohesive energies of 22 transition metals missed by 0.4 eV per atom on average, and a compound carries its elements' errors in proportion.", "The states at the Fermi level are averaged over about 0.1 eV.", "A label such as Ba1 counts that element's sites, in the structure's order.", "Our list of phases has no other structure of this formula, so none was compared.", "r²SCAN+rVV10 can give a metal moments that are too large, or that the real one lacks, and can choose the wrong order."], "caution": "Some of these results are doubtful; see the notes after them.", "values": {"formation_energy_eV_per_atom": -0.16, "energy_above_hull_meV_per_atom": 78, "cohesive_energy_eV_per_atom": 3.03, "band_gap_eV": 0.0, "states_at_fermi_level_per_eV_per_atom": 0.64, "unenhanced_sommerfeld_coefficient_mJ_per_K2_per_mol_of_atoms": 1.52, "density_g_per_cm3": 4.4, "volume_Å3_per_atom": 47.06, "magnetic_order": "ferromagnetic", "kind_of_order_is_decided_in_this_method": false, "net_moment_μB_per_formula_unit": 0.41, "dimensions_of_bonding": 1, "is_polar": false, "nearest_neighbours_Å": {"Pd–Pd": 2.85, "Ba–Ni": 2.96, "Ba–Pd": 3.1}, "neighbours": {"Ba1": "1 Ni at 3.15 Å and 1 Pd at 3.21 Å (Ni–Ba–Pd 80°)", "Ba2": "1 Pd at 3.10 Å", "Ba3": "1 Ni at 2.96 Å and 2 Pd at 3.23 and 3.27 Å", "Ni": "6 Ba (4 at 2.96 and 2 at 3.15 Å) [octahedron, angles 85 to 95°]", "Pd": "1 Pd at 2.85 Å and 6 Ba at 3.10 to 3.27 Å"}, "lowest_mixture_of_other_formulas": [{"formula": "Ba4Pd", "space_group": "C2/c", "share_of_atoms": 0.909, "formation_energy_eV_per_atom": -0.261, "structure_is_by_analogy": true}, {"formula": "Ni", "share_of_atoms": 0.091}], "energy_above_that_mixture_meV_per_atom": 78}, "structure": {"cell": {"a": 14.916, "b": 8.297, "c": 8.369, "beta": 88.3}, "sites": [["Ba", "4i", 0.1995, 0, 0.1135], ["Ba", "4i", 0.282, 0, 0.5943], ["Ba", "8j", 0.0326, 0.2419, 0.745], ["Ni", "2a", 0, 0, 0], ["Pd", "4i", 0.0927, 0, 0.4525]], "relaxed_in": "r²SCAN+rVV10", "before_relaxation": {"source": "a calculated one from the Alexandria database", "space_group": "C2/m", "cell": {"a": 15.243, "b": 8.346, "c": 8.514, "beta": 90.44}, "sites": [["Ba", "4i", 0.1952, 0, 0.1214], ["Ba", "4i", 0.2855, 0, 0.6056], ["Ba", "8j", 0.0372, 0.2404, 0.7434], ["Ni", "2a", 0, 0, 0], ["Pd", "4i", 0.0951, 0, 0.4557]]}}, "notes_on_the_results": {"notes": ["The strongest bonds, judged by their lengths, form chains, and the shortest contact between those is Ba–Ba at 4.28 Å.", "The formation energy is relative to bcc Ba, ferromagnetic fcc Ni and fcc Pd (ferromagnetic in r²SCAN+rVV10, unlike the real metal; the moments lower that metal by about 10 meV per Pd atom).", "The magnetic order is undecided, since no order with opposed spins was tried.", "The Ba–Ba contact of 4.28 Å isn't counted as a bond, but is at most 5% longer than the bonds in Ba metal, so the crystal's bonding may well be three-dimensional after all."]}, "run_times": {"relaxation_and_ground_state": ["The learned potential PET-OMat, first guess at the structure, which DFT may not use (11 atoms): 12 s on 4 vCPUs (AMD EPYC).", "r²SCAN+rVV10 single point (11 atoms, 18 k-points, spin-polarised): 76 s on 4 vCPUs (Intel Xeon).", "r²SCAN+rVV10 single point, 3 runs (11 atoms, 72 k-points, light settings): from 10 s to 30 s (spin-polarised) on 16 vCPUs (Intel Xeon), summing to 66 s.", "r²SCAN+rVV10 relaxation, 4 runs (11 atoms): from 19 s (90 k-points, 7 steps) to 2.0 min (90 k-points, spin-polarised, 6 steps) on 16 vCPUs, summing to 3.8 min.", "r²SCAN+rVV10 single point with band energies (11 atoms, 180 k-points, bands at 149 k-points, spin-polarised): 2.9 min on 16 vCPUs (Intel Xeon).", "Together these used 2.2 vCPU-hours."]}}